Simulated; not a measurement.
{"formula": "TlI3", "space_group": "R-3m", "property": "spin–orbit splittings at the band edges", "method": {"name": "r²SCAN with spin–orbit coupling", "program": "dft", "known_error": "In our tests on 11 semiconductors with no atom heavier than tellurium, r²SCAN's split-off energies were typically 5% under the measured ones (in Carrier and Wei, arXiv:cond-mat/0403409), while its gaps are usually too narrow, and its spin splittings have had only one test against measurement (Sakano et al., arXiv:1205.3005)."}, "notes": ["The bands, and so the gap, were made self-consistent with spin–orbit coupling, with no atom moved.", "The crystal has an inversion, which with time reversal keeps every level twofold, so no band's spins are split.", "Coordinates of k are in the reciprocal axes of the conventional cell.", "The remaining notes are on the crystal's structure and ground state.", "With spin–orbit coupling a gap in r²SCAN+rVV10 is usually too narrow, so it needn't be nearer the real one than the gap without."], "caution": "The crystal's structure or ground state is in some doubt; see the notes after the results.", "values": {"r²SCAN_gap_without_the_coupling_eV": 0.95, "r²SCAN_gap_with_the_coupling_eV": 0.74, "valence_top_at": "zone-boundary point k = (0, 0, 1.5)", "conduction_bottom_at": "zone-boundary point k = (0, 0.5, 1)", "valence_spin_splitting_meV": 0, "valence_spin_splitting_coefficient_α_eV_Å": 0, "conduction_spin_splitting_meV": 0, "conduction_spin_splitting_coefficient_α_eV_Å": 0}, "structure": {"cell": {"a": 4.698, "c": 29.965}, "sites": [["Tl", "3a", 0, 0, 0], ["I", "3b", 0, 0, 0.5], ["I", "6c", 0, 0, 0.4027]], "relaxed_in": "r²SCAN+rVV10", "starting_structure": "a calculated one from the Open Quantum Materials Database"}, "ground_state": {"method": "r²SCAN+rVV10", "program": "dft", "energy_above_hull_meV_per_atom": 112, "magnetic_order": "none"}, "notes_on_the_results": {"notes": ["Without the coupling, neither edge is a threefold level that lies clear of the other bands, so no split-off energy is given.", "The remaining notes are on the crystal's structure and ground state.", "The crystal's relaxation moved far from the starting structure.", "The crystal lies 112 meV per atom above another structure of this formula, one from the Materials Project in space group Pnma.", "At its size, the gap in r²SCAN+rVV10 is typically 20 to 40% too narrow, by our tests, and can be under half the real one."]}, "run_times": {"this_property": ["r²SCAN single point, 2 runs (4 atoms): 4 s (50 k-points) and 8 s (256 k-points) on 4 vCPUs (Intel Xeon).", "r²SCAN single point with band energies, 2 runs (4 atoms, 196 k-points): 10 s (bands at 39 k-points) and 17 s (bands at 95 k-points) on 4 vCPUs (Intel Xeon).", "r²SCAN+SOC single point with band energies (4 atoms, 100 k-points, with a search for the band edges over many further k-points): 9 s on 16 vCPUs (Intel Xeon).", "Together these used 5.0 vCPU-minutes."]}}